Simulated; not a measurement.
{"formula": "Cs2Ca(SeO3)2", "space_group": "R-3m", "property": "orbital make-up of the electronic states", "method": {"name": "r²SCAN, with Löwdin's projections of the states", "program": "our DFT code", "known_error": "In our tests on 61 crystals, our DFT code and VASP agreed within 0.05 eV on a centre and 1 point on a share nine times in ten, but another choice of orbitals often changes a share by 10 to 60% of itself, and typically moves a centre by 0.1 eV, or by 0.3 for an early metal's d and 0.7 for a metal's p."}, "notes": ["Our DFT code projects the states on free atoms' orbitals, made orthogonal by Löwdin's method, and our own script averages over energy, so counts and shares are approximate.", "A shell's centre is the mean energy of the middle 80% of its filled states, over all its element's atoms, and its marks are the means around their 10% and 90% points. Its count includes its share of the bonds, so a formally empty shell has one too.", "What a shell has below the lowest energy that is counted, as in the 2s bands of N, O and F, is left out, so its count can be short.", "Energies are from the valence-band top, and states are counted down to −12 eV, or −17 for Cs 5p. A shell may have gaps between its marks, so its centre is a mean and needn't be a level. Weight in a distant band can pull a mark far out, and the centre too.", "The shares of the highest filled and the lowest empty state are means over any states that are degenerate with them. Those within 0.3 eV can differ, since a flatter band nearby can outweigh that state.", "The rest of the states lies in shells that aren't named, such as most elements' outer s, or in no orbital, as between the atoms. Most metals' empty p shells aren't projected on, so their neighbours' counts and shares take in part of that weight.", "The empty d shell of Ca is projected on for the shares, and not for the counts.", "The empty d shell of Cs isn't projected on, so the other atoms' shares take in part of that weight.", "The d shell of Ca is wide enough to take in part of the neighbours' states, so its weight in the filled states can be too high.", "These states are calculated without spin–orbit coupling, which would split Cs 5p and Se 4p.", "The remaining notes are on the crystal's structure and ground state.", "The gap in r²SCAN is typically 20 to 30% too narrow, by our tests."], "structure": {"cell": {"a": 5.919, "c": 20.984}, "sites": [["Cs", "6c", 0, 0, 0.1994], ["Ca", "3a", 0, 0, 0], ["Se", "6c", 0, 0, 0.3707], ["O", "18h", 0.1512, 0.8488, 0.5959]], "relaxed_in": "r²SCAN", "starting_structure": "a calculated one, made by putting other elements into a structure from the Materials Project or the Crystallography Open Database and relaxing it with the learned potential PET-OMat"}, "values": {"filled_shells": {"Cs 5p": {"electrons_per_atom": 6.0, "centre_eV": -6.71, "lower_mark_eV": -7.3, "upper_mark_eV": -5.8}, "Se 4p": {"electrons_per_atom": 2.2, "centre_eV": -4.49, "lower_mark_eV": -6.0, "upper_mark_eV": -1.2}, "O 2p": {"electrons_per_atom": 5.0, "centre_eV": -2.16, "lower_mark_eV": -5.4, "upper_mark_eV": -0.4}}, "shares_within_0.3_eV_of_the_valence_band_top_percent": {"O 2p": 71, "Se 4p": 13, "the rest": 17}, "shares_within_0.3_eV_of_the_conduction_band_bottom_percent": {"Se 4p": 43, "O 2p": 25, "Ca 3d": 1, "the rest": 30}, "shares_of_the_highest_filled_state_percent": {"O 2p": 72, "Se 4p": 12, "the rest": 16}, "shares_of_the_lowest_empty_state_percent": {"Se 4p": 41, "O 2p": 27, "the rest": 32}}, "ground_state": {"method": "r²SCAN", "program": "our DFT code", "energy_above_hull_meV_per_atom": 0, "magnetic_order": "none"}, "notes_on_the_results": {"notes": ["The highest energy at which Cs 5p holds most of the states is −6.01 eV, and the next band begins 0.80 eV above that."]}, "run_times": {"this_property": ["Our DFT code, r²SCAN single point with density of states, 2 runs (11 atoms, 5×5×5 k-mesh, 11×11×11 k-mesh for the density of states): 13 to 16 s each on 16 vCPUs (Intel Xeon).", "Of these, the runs added for the analysis of the shells (methods run: r²SCAN) used 4.3 vCPU-minutes.", "Of these, the runs added for the analysis of the band edges (methods run: r²SCAN) used 3.5 vCPU-minutes.", "A calculation may also rest on runs that weren't added for it."]}}